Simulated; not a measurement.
{"formula": "Ac2GaAlO6", "space_group": "Fm-3m", "property": "refractive index and optical absorption", "method": {"name": "r²SCAN by independent particles, moved to HSE06's gap, without excitons, local fields, phonons or spin–orbit coupling", "program": "dft", "known_error": "In our tests on 54 crystals with direct gaps over 1.2 eV, it missed the refractive index measured below the gap by 3% on average, while Abbe numbers were about a quarter too high, and absorption near the edge was often only half the measured."}, "notes": ["The remaining notes are on the crystal's structure and ground state.", "The gap in r²SCAN is typically 20 to 30% too narrow, by our tests."], "caution": "Some of these results are doubtful; see the notes after them.", "values": {"refractive_index_at_long_wavelengths": 2.01, "electronic_permittivity": 4.04, "refractive_index_at_589_nm": 2.04, "abbe_number": 55, "onset_of_direct_absorption_at_1_per_μm_eV": 6.1, "onset_above_band_gap_eV": 0.55, "onset_of_direct_absorption_at_10_per_μm_eV": 6.99, "direct_absorption_at_589_nm_per_μm": 0, "efficiency_of_an_ideal_solar_cell_0.5_μm_thick_by_direct_absorption_percent": 0.0}, "structure": {"cell": {"a": 7.803}, "sites": [["Ga", "4a", 0, 0, 0], ["Al", "4b", 0.5, 0.5, 0.5], ["Ac", "8c", 0.25, 0.25, 0.25], ["O", "24e", 0.2544, 0, 0]], "relaxed_in": "r²SCAN", "starting_structure": "a calculated one from the Alexandria database"}, "ground_state": {"method": "r²SCAN", "program": "dft", "energy_above_hull_meV_per_atom": 0, "magnetic_order": "none"}, "notes_on_the_results": {"notes": ["Every transition is moved up by 0.86 eV, which makes the least direct gap 5.58 eV, as in HSE06. The band gap in HSE06 is 5.54 eV, and without phonons nothing is absorbed between the two.", "The transition across r²SCAN's least direct gap, at Γ, is forbidden or nearly so: its Kane energy 2|p|²/m is under 0.01 eV. The first transition at that point whose mean Kane energy is 1 eV or more lies 0.51 eV higher.", "Direct absorption that is under 1 per μm, but can still matter in a thick piece, begins at the least direct gap of 5.58 eV.", "Up to 13 eV, the mean ε₂, smoothed by 0.1 eV, has peaks of 6.5 at 8.9 eV, 6.9 at 9.9 eV and 8.3 at 10.6 eV.", "Spin–orbit coupling, which is left out, narrows the least direct gap by 0.15 eV, and may move the onsets by as much.", "The onsets share the error of HSE06's gap. In our tests on crystals other than halides to which it gave 4 to 6 eV, HSE06 missed 14 measured band gaps by 0.4 eV on average, nearly always too narrow, and 28 edges of absorption by as much, either way."]}, "run_times": {"this_property": ["HSE06 single point with band energies (10 atoms, 4×4×4 k-mesh, bands at 1 k-point): 16 s on 16 vCPUs (Intel Xeon).", "r²SCAN single point with independent-particle optics, 2 runs (10 atoms, 5×5×5 k-mesh): 12 s (1 k-point for the optics, 43 empty bands) and 1.8 min (52 empty bands, k·p interpolation between the k-points) on 4 vCPUs (Intel Xeon).", "Together these used 12 vCPU-minutes."]}}